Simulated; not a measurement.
{"formula": "SrAu2(SO4)4", "space_group": "Fddd", "property": "lattice thermal conductivity", "of": {"temperature_K": 600}, "method": {"name": "the phonons' Boltzmann equation by relaxation times, with three-phonon and isotope scattering, and wave-like tunnelling between branches, on forces from r²SCAN", "program": "The DFT code and phono3py 4.13, with our own scripts for the force constants", "known_error": "In our tests near 300 K, some in PBEsol, crystals that were too anharmonic for this method or had imaginary modes came out at 0.3 to 4 times the measured value."}, "notes": ["The crystal is taken as perfectly ordered, and any mixing of its elements on one kind of site, as in a solid solution, would usually lower the conductivity, and greatly if their masses differ widely.", "An element's sites are numbered in the order in which the structure lists them.", "Wavevectors q are in the reciprocal axes of the conventional cell.", "The values leave out spin–orbit coupling.", "The remaining notes are on the crystal's structure and ground state.", "In our tests on compounds of Rh, Ir, Pd, Pt or Au with oxygen or a halogen, the gap in r²SCAN was typically 30 to 50% narrower than HSE06's, which may itself be too wide."], "caution": "Some of these results are doubtful; see the notes after them.", "structure": {"origin_choice": 2, "cell": {"a": 9.839, "b": 15.754, "c": 19.2}, "sites": [["Sr", "8a", 0.125, 0.125, 0.125], ["Au", "16d", 0.5, 0.5, 0.5], ["S", "32h", 0.0483, 0.3054, 0.9897], ["O", "32h", 0.0268, 0.3674, 0.7127], ["O", "32h", 0.0734, 0.0134, 0.2127], ["O", "32h", 0.0831, 0.0383, 0.6992], ["O", "32h", 0.1011, 0.3224, 0.3127]], "relaxed_in": "r²SCAN", "starting_structure": "a calculated one from the Materials Cloud three-dimensional crystals database, as copied in the data set Massive Atomic Diversity"}, "values": {"conductivity_W_per_m_K": null}, "ground_state": {"method": "r²SCAN", "program": "dft", "energy_above_hull_meV_per_atom": 0, "magnetic_order": "none"}, "notes_on_the_results": {"notes": ["The conductivity isn't settled, since the fitted force constants give imaginary phonons, among them one of 7i cm⁻¹ at q = (0, 0, 1/3) (in the Brillouin zone of Fddd), moving the atoms mostly along a, with 41% of its kinetic energy on Au, 34% on O (11% on O4) and 16% on S, which may be the fit's error or a real instability.", "With the imaginary modes simply left out, phono3py gives 0.92 W/(m K) at 600 K, as a mean over directions, with principal values from 0.44 to 1.4. That is by relaxation times and tunnelling, and without four-phonon scattering. It may be far off, and counts as no value. In our test in DFT, five real crystals with modes of up to 110i cm⁻¹ came out at 0.3 to 1.9 times their measured conductivities.", "In its harmonic spectrum, by frozen waves, a mode at Γ or on the zone's boundary is too soft, beside the calculation's noise, to be sure of its frequency or that it's real."]}, "run_times": {"this_property": ["Drawing of randomly displaced supercells: 4 s on 4 vCPUs (AMD EPYC).", "r²SCAN single point, 40 runs: from 11 s (138 atoms, 1 k-point) to 79 s (184 atoms, 4 k-points) on 16 vCPUs, summing to 21 min.", "r²SCAN DFPT permittivity and Born charges with their ground state (46 atoms, 3×3×3 k-mesh, further k-points of its own for the field's response): 61 s on 16 vCPUs (AMD EPYC).", "phono3py, harmonic phonons, after a fit of force constants to given forces (46 atoms, 180 q-points): 2.9 min on 16 vCPUs (Intel Xeon).", "phono3py, phonon Boltzmann transport by relaxation times with three-phonon scattering, after a fit of force constants to given forces (46 atoms, 180 q-points): 13 min on 16 vCPUs (AMD EPYC).", "Together these used 10 vCPU-hours."]}}